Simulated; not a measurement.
{"formula": "MnIn2SnO6", "space_group": "R3", "property": "refractive index and optical absorption", "method": {"name": "r²SCAN+U by independent particles, moved to HSE06's gap, without excitons, local fields, phonons or spin–orbit coupling", "program": "dft", "known_error": "We have no test on magnets, and in our tests on 54 other crystals with direct gaps over 1.2 eV, it missed the refractive index measured below the gap by 3% on average."}, "notes": ["The onsets share the error of HSE06's gap. In our tests on eight chalcogenides of divalent manganese, HSE06 missed the measured gap by 0.3 eV on average, and was about 1 eV too narrow in the one oxide.", "The remaining notes are on the crystal's structure and ground state.", "In our tests on oxides of divalent Mn or Ni, the gap in r²SCAN with a U was mostly too narrow, by up to 1.8 eV.", "r²SCAN+U can choose the wrong magnetic order, or give one to a crystal that really has none."], "caution": "Some of these results are doubtful; see the notes after them.", "structure": {"cell": {"a": 5.446, "c": 14.479}, "sites": [["Mn", "3a", 0, 0, 0], ["In", "3a", 0, 0, 0.2171], ["In", "3a", 0, 0, 0.7208], ["Sn", "3a", 0, 0, 0.5107], ["O", "9b", 0.0007, 0.7104, 0.6086], ["O", "9b", 0.0175, 0.3163, 0.1126]], "relaxed_in": "r²SCAN+U (U = 1.7 eV on Mn)", "starting_structure": "a calculated one from the Alexandria database"}, "values": {"refractive_index_at_long_wavelengths": 2.01, "electronic_permittivity": 4.03, "refractive_index_at_589_nm": 2.07, "refractive_index_at_589_nm_by_polarisation": {"across c": 2.09, "along c": 2.05}, "birefringence_at_long_wavelengths": 0.044, "birefringence_at_589_nm": 0.045, "abbe_number": null, "onset_of_direct_absorption_at_1_per_μm_eV": 2.93, "onset_above_band_gap_eV": 1.27, "onset_of_direct_absorption_at_10_per_μm_eV": 4.14, "direct_absorption_at_589_nm_per_μm": 0.39, "efficiency_of_an_ideal_solar_cell_0.5_μm_thick_by_direct_absorption_percent": 10.3}, "ground_state": {"method": "r²SCAN+U", "program": "dft", "energy_above_hull_meV_per_atom": 17, "magnetic_order": "antiferromagnetic"}, "notes_on_the_results": {"notes": ["Every transition is moved up by 0.87 eV, which makes the least direct gap 1.66 eV, as in HSE06. That is also its band gap.", "The transition across r²SCAN+U's least direct gap is weak: its Kane energy 2|p|²/m is 0.03 eV, as a mean over polarisations (0.05 across c and 0.00 along c). The first transition at that point whose mean Kane energy is 1 eV or more lies 2.24 eV higher.", "Direct absorption that is under 1 per μm, but can still matter in a thick piece, begins at the least direct gap of 1.66 eV.", "Some polarisation reaches 1 per μm at 2.81 eV, and at 3.04 eV all of them do, a spread of 0.24 eV. By axis, it is first reached at 2.84 eV across c and 3.04 eV along c.", "Up to 9 eV, the mean ε₂, smoothed, has a peak of 3.8 at 8.0 eV.", "Light of 589 nm lies above the direct gap, so the index there is the real part of a complex one, which we haven't tested and which can change fast with the wavelength. The mean index rises by 0.0346 from 656 to 486 nm, for an Abbe number of 31.1, which doesn't count, since the crystal absorbs at or near those wavelengths.", "Sunlight (AM1.5G) offers 23.8 mA/cm² above the band gap of 1.66 eV, of which a film 500 nm thick on a mirror, with no reflection at its front, absorbs 8.4. With only the radiative loss of a perfect absorber with that gap, a film's efficiency would be 10.3%. That is as uncertain as the absorption near the edge.", "The shift exceeds the gap that it corrects, so the strength of the absorption near the edge is uncertain. Where that absorption is strong, the index is uncertain too, even at long wavelengths. In a magnet one shift for all transitions is crude, and those within an ion's own shell, which colour many such crystals, are missing."]}, "run_times": {"this_property": ["HSE06 single point with band energies (20 atoms, 36 k-points, bands at 8 k-points, spin-polarised): 2.2 min on 16 vCPUs (AMD EPYC).", "r²SCAN+U single point with independent-particle optics, 2 runs (20 atoms, 200 k-points, spin-polarised): 2.5 min (1 k-point for the optics, 36 empty bands) and 40 min (66 empty bands) on 16 vCPUs (AMD EPYC).", "Together these used 12 vCPU-hours."]}}